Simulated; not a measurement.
{"formula": "Fe5O8", "space_group": "C2/m", "property": "lattice thermal conductivity", "of": {"temperature_K": 600}, "method": {"name": "the phonons' Boltzmann equation with three-phonon, four-phonon and isotope scattering but none by spins, and wave-like tunnelling between branches, on forces from r²SCAN+U", "program": "The DFT code, phono3py 4.13 and FourPhonon 1.3, with our own scripts for the force constants", "known_error": "In our test of r²SCAN near 300 K on 7 crystals with such strongly damped phonons, it was typically a factor of 1.4 from the measured value, and mostly too low. None of those was a metal or a magnet, or held hydrogen."}, "notes": ["The conductivity is a mean over directions, for the perfect lattice as it is at 0 K, whether or not that survives to this temperature.", "The force constants were fitted to the forces in 108 randomly displaced supercells, with Born charges found by perturbation theory with PBEsol+U, on the crystal as relaxed in that, with a U of 3.5 eV on Fe.", "The forces are those of the ferrimagnetic state that was calculated, at 0 K. Heat that the spins carry is left out, and so is their scattering of phonons. That scattering would lower the lattice's part, above all where the spins are disordered. In our test at 300 K, MnF₂, MnO and MnTe, and NiO and Fe₂O₃ with a U, came out at 0.7 to 1.4 times their measured conductivities, but Cr₂O₃ at 3.4 times.", "The strongest bonds set the cubic forces' share, which says little of a loosely held atom.", "The carriers' medians are weighted by the heat that each mode carries, and that of the free path needn't be the product of the other two. These medians follow whichever modes still carry the heat, so more scattering can raise them.", "Branches are counted from the lowest at each wavevector.", "The phonons' mesh has 630 wavevectors, and a listed mode's share of the heat is that of all its equivalent wavevectors together. The modes nearest Γ also stand for the longer waves that the mesh misses, so their shares, and those of the lowest frequencies, depend on the mesh.", "Tunnelling between branches is in the conductivity, and is left out of the shares of the heat and of the medians.", "The grains' walls are taken to scatter every phonon. The values by axis within one grain have the bulk crystal's tunnelling.", "An element's sites are numbered in the order in which the structure lists them.", "The heat capacity and the diffusivity too are the vibrations' alone.", "Wavevectors q are in the reciprocal axes of the conventional cell.", "The remaining notes are on the crystal's structure and ground state.", "In our tests on oxides, the gap in r²SCAN with a U missed measured ones by 0.5 eV on average, and was about as often too wide as too narrow.", "r²SCAN+U can choose the wrong magnetic order, or give one to a crystal that really has none."], "caution": "Some of these results are doubtful; see the notes after them.", "structure": {"cell": {"a": 9.654, "b": 5.815, "c": 5.033, "beta": 96.66}, "sites": [["Fe", "2a", 0, 0, 0], ["Fe", "4h", 0, 0.2582, 0.5], ["Fe", "4i", 0.2924, 0, 0.9339], ["O", "4i", 0.0996, 0, 0.3271], ["O", "4i", 0.3918, 0, 0.6438], ["O", "8j", 0.1285, 0.2293, 0.8576]], "relaxed_in": "r²SCAN+U (U = 2.5 eV on Fe)", "starting_structure": "a guess, made by putting other elements into another crystal's structure, and relaxing or resizing it with learned potentials"}, "values": {"conductivity_W_per_m_K": 3.4, "conductivity_by_axis_W_per_m_K": {"a": 2.7, "b": 3.7, "c": 3.7}, "isotopically_pure_conductivity_W_per_m_K": 3.4, "conductivity_in_100_nm_grains_W_per_m_K": 2.9, "conductivity_by_axis_within_one_100_nm_grain_W_per_m_K": {"a": 2.2, "b": 3.1, "c": 3.2}, "frequency_below_which_heat_is_carried_in_100_nm_grains_cm-1": {"50%": 87, "90%": 305}, "percent_of_heat_by_the_lowest_three_branches_in_100_nm_grains": 68, "lattice_thermal_diffusivity_mm2_per_s": 0.95, "isochoric_heat_capacity_MJ_per_m3_K": 3.56, "heat_carriers": {"median_free_path_nm": 11, "median_speed_km_per_s": 3.4, "median_lifetime_ps": 2.7, "percent_of_heat_capacity_that_carries_half_the_heat": 0.72}, "frequency_below_which_heat_is_carried_cm-1": {"50%": 75, "90%": 258}, "percent_of_heat_by_frequency_cm-1": {"0 to 50": 24, "50 to 100": 41, "100 to 150": 13, "150 to 200": 6, "200 to 250": 5, "250 to 300": 2, "300 to 350": 2, "350 to 400": 2, "over 400": 5}, "percent_of_heat_by_branch": {"1": 21, "2": 29, "3": 24, "4": 4, "5": 2, "6": 2, "7 to 39": 19}, "modes_that_carry_the_most_heat": [{"branch": 3, "at": "q = (0, 1/7, 0)", "equivalent_wavevectors": 2, "frequency_cm-1": 65, "speed_km_per_s": 7.8, "lifetime_ps": 13, "percent_of_heat": 5.7}, {"branch": 2, "at": "q = (1/5, 0, −1/9)", "equivalent_wavevectors": 2, "frequency_cm-1": 35, "speed_km_per_s": 4.0, "lifetime_ps": 33, "percent_of_heat": 3.1}, {"branch": 3, "at": "q = (1/5, 1/7, 0)", "equivalent_wavevectors": 4, "frequency_cm-1": 74, "speed_km_per_s": 7.0, "lifetime_ps": 4.4, "percent_of_heat": 2.6}, {"branch": 3, "at": "q = (1/5, 0, 0)", "equivalent_wavevectors": 2, "frequency_cm-1": 46, "speed_km_per_s": 6.7, "lifetime_ps": 9.2, "percent_of_heat": 2.4}, {"branch": 1, "at": "q = (0, 0, 1/9)", "equivalent_wavevectors": 2, "frequency_cm-1": 25, "speed_km_per_s": 3.7, "lifetime_ps": 26, "percent_of_heat": 2.3}, {"branch": 3, "at": "q = (0, 0, 1/9)", "equivalent_wavevectors": 2, "frequency_cm-1": 52, "speed_km_per_s": 6.9, "lifetime_ps": 6.9, "percent_of_heat": 2.1}, {"branch": 2, "at": "q = (1/5, 0, 0)", "equivalent_wavevectors": 2, "frequency_cm-1": 21, "speed_km_per_s": 3.0, "lifetime_ps": 34, "percent_of_heat": 1.8}, {"branch": 2, "at": "q = (1/5, 0, 1/9)", "equivalent_wavevectors": 2, "frequency_cm-1": 42, "speed_km_per_s": 4.0, "lifetime_ps": 22, "percent_of_heat": 1.8}], "heat_capacity_weighted_anharmonic_linewidth_percent_of_frequency": 5.6, "cubic_forces_at_classical_thermal_displacements_percent_of_harmonic": 23, "four_phonon_percent_of_heat_carrying_phonons_scattering": 13, "tunnelling_percent_of_conductivity": 22}, "ground_state": {"method": "r²SCAN+U", "program": "dft", "energy_above_hull_meV_per_atom": 83, "magnetic_order": "ferrimagnetic"}, "notes_on_the_results": {"notes": ["The conductivity would be 12% higher without four-phonon scattering, and 1% lower in the relaxation-time approximation.", "Our own correction for the longest sound waves, which phono3py's mesh samples poorly, gives 11% of the conductivity.", "Tunnelling isn't calculated again for the mean values without four-phonon scattering, with one isotope of each element and in grains, but is held at 0.76 W/(m K).", "By the fitted force constants, the lowest optical mode at Γ is 124 cm⁻¹, with 87% of its kinetic energy on Fe (84% on Fe2) and 13% on O (11% on O3); and the lowest mode of the waves that double the cell, at the zone-boundary point q = (1, 0, 0), is 60 cm⁻¹, moving the atoms mostly along c, with 71% of its kinetic energy on Fe (31% on Fe2 and 26% on Fe3) and 29% on O (13% on O1).", "At 600 K its phonons are strongly damped. Heat then also shifts their frequencies, which is left out, and can change the value by a third or more.", "A separate calculation of its harmonic spectrum, by frozen waves, found no imaginary mode at its own wavevectors.", "The remaining notes are on the crystal's structure and ground state.", "The crystal's relaxation moved far from the starting structure.", "Another structure of this formula, one from the Materials Project in space group P4_332, lies 8 meV per atom below the crystal."]}, "run_times": {"this_property": ["Drawing of randomly displaced supercells: 2 s on 4 vCPUs (AMD EPYC).", "r²SCAN+U single point, 112 runs (spin-polarised): from 57 s (39 atoms, 45 k-points) to 4.3 min (65 atoms, 72 k-points) on 16 vCPUs (AMD EPYC), summing to 3.4 h.", "PBEsol+U single point, 12 runs (13 atoms, spin-polarised): from 7 s to 14 s (both of those: 64 k-points) on 4 vCPUs (AMD EPYC), summing to 2.0 min.", "PBEsol+U single point, 2 runs (13 atoms, spin-polarised): 13 s (384 k-points) and 15 s (288 k-points) on 16 vCPUs (AMD EPYC).", "PBEsol+U search for the lowest filling of the orbitals, 2 runs (13 atoms, 3×3×3 k-mesh, spin-polarised, light settings): 6 to 7 s each on 4 vCPUs (AMD EPYC).", "PBEsol+U relaxation (13 atoms, 126 k-points, spin-polarised, 6 steps): 14 s on 16 vCPUs (AMD EPYC).", "PBEsol+U single point with band energies, 3 runs (13 atoms, 288 k-points, spin-polarised): from 12 s (bands at 36 k-points) to 21 s (bands at 258 k-points) on 16 vCPUs (AMD EPYC), summing to 46 s.", "PBEsol+U DFPT permittivity and Born charges with their ground state (13 atoms, 288 k-points, 1,152-point k-mesh for the field's response in a reduced basis, spin-polarised): 16 min on 32 vCPUs (AMD EPYC).", "phono3py and FourPhonon, phonon Boltzmann transport with three-phonon scattering and randomly sampled four-phonon processes, after a fit of force constants to given forces (13 atoms, 630 three-phonon q-points): 6.7 min on 16 vCPUs (AMD EPYC).", "Together these used 65 vCPU-hours."]}}